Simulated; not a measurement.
{"formula": "ScCuAu", "space_group": "I4mm", "property": "electric field gradients and quadrupole couplings", "method": {"name": "r²SCAN", "program": "dft", "known_error": "These runs use's own PAW data, which differ from the ground state's."}, "notes": ["The gradients are for atoms at rest. Vzz is the tensor's principal value of largest size. A coupling is the size of eQVzz/h, for the isotope's tabulated quadrupole moment Q (Stone, IAEA, INDC(NDS)-0833, 2021).", "Spin–orbit coupling is left out, which can move the gradients at and beside Au. In our tests it moved some heavy elements' by next to nothing, and Bi's in Bi₂Se₃ by over half."], "caution": "Some of these results are doubtful; see the notes after them.", "values": {"sites": {"Sc": {"Vzz_1e21_V_per_m2": 0.0}, "Cu": {"Vzz_1e21_V_per_m2": -1.98, "asymmetry": 0.0, "isotope": "63Cu", "quadrupole_coupling_size_MHz": 10.5, "highest_NQR_line_MHz": 5.27}, "Au": {"Vzz_1e21_V_per_m2": -17.9, "asymmetry": 0.0, "Vzz_axis": "along c (along its bonds to Cu and Sc)", "isotope": "197Au", "quadrupole_coupling_size_MHz": 237, "highest_NQR_line_MHz": 118}}}, "structure": {"cell": {"a": 3.431, "c": 8.479}, "sites": [["Sc", "2a", 0, 0, 0], ["Cu", "2a", 0, 0, 0.3335], ["Au", "2a", 0, 0, 0.6683]], "relaxed_in": "r²SCAN", "starting_structure": "a calculated one from the Open Quantum Materials Database"}, "ground_state": {"method": "r²SCAN", "program": "dft", "energy_above_hull_meV_per_atom": 9, "magnetic_order": "none"}, "notes_on_the_results": {"notes": ["By Löwdin's projections in the DFT code, Au's d orbitals hold 9.61 electrons, and dxy + dx²−y² − (dxz + dyz)/2 − dz² is +0.03, with z along the axis of Vzz. These counts move charge from anions to cations, so they compare only between sites with like neighbours, and to about 0.03 electron. A positive imbalance makes Vzz more positive, but uneven p orbitals, which aren't counted, often outweigh it.", "At Sc, Vzz is under 0.005 in size, and is counted as zero.", "The gradient at Au is less sure than the known error says. Those of linear gold(I) were 11 to 38% too small, and those of square-planar gold(III) up to 1.9 mm/s off, most of all where the measured one is near zero.", "At Cu, a coarser mesh of k-points may change the gradient by up to a quarter, or by 0.04 × 10²¹ V/m² where it is small."]}, "run_times": {"this_property": ["r²SCAN single point with electric field gradients (3 atoms, 21,952 k-points): 70 s on 4 vCPUs (Intel Xeon).", "r²SCAN single point with electric field gradients on a coarser k-mesh as a check (3 atoms, 7,776 k-points): 28 s on 4 vCPUs (Intel Xeon).", "r²SCAN single point (3 atoms, 4,608 k-points): 21 s on 4 vCPUs (AMD EPYC).", "Together these used 7.9 vCPU-minutes."]}}